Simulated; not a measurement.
{"formula": "Sr2B5O9(OH)·H2O", "space_group": "P1", "property": "point defect", "of": {"defect": "Pm on Sr's site", "site": ["Sr", "1a", 0.4132, 0.9532, 0.6879]}, "method": {"name": "r²SCAN supercell at one k-point, searched from several starting structures in PBEsol, corrected for its size, and set against HSE06's band edges, with the 4f electrons of Pm held in the core, as many as Pm³⁺ has", "program": "VASP 6.6.1, with our DFT code for the band edges and the permittivity, and pydefect 0.10.1 for the correction", "known_error": "This sort of defect wasn't checked systematically, but donors' levels deeper than 0.1 eV were 0.4 eV from measured ones on average, and anion vacancies' 0.6 eV; any level at which the 4f shell of Pm gains or loses an electron is missing, and so is any charge that needs one; formation energies were 0.5 eV off for Schottky and Frenkel pairs, nearly all in halides, and a like calculation of neutral oxygen vacancies was 0.8 eV off."}, "notes": ["This Pm has its usual valence at a charge of +1, so at −1 the last electrons may be trapped on the host's atoms beside it. Only the nearest neighbours are listed, so longer bonds may be left out.", "The remaining notes are on the crystal's structure and ground state.", "The gap in r²SCAN is typically 20 to 30% too narrow, by our tests."], "caution": "Some of these results are doubtful; see the notes after them.", "structure": {"cell": {"a": 6.495, "b": 6.512, "c": 11.329, "alpha": 88.33, "beta": 86.12, "gamma": 61.37}, "sites": [["Sr", "1a", 0, 0, 0], ["Sr", "1a", 0.0033, 0.813, 0.4759], ["Sr", "1a", 0.4132, 0.9532, 0.6879], ["Sr", "1a", 0.4126, 0.4544, 0.1946], ["H", "1a", 0.925, 0.6468, 0.7259], ["H", "1a", 0.9633, 0.2597, 0.2273], ["H", "1a", 0.8685, 0.2076, 0.7617], ["H", "1a", 0.8976, 0.7481, 0.2353], ["H", "1a", 0.9232, 0.9395, 0.7349], ["H", "1a", 0.9198, 1.0316, 0.233], ["B", "1a", 0.3119, 0.3432, 0.9563], ["B", "1a", 0.353, 0.1617, 0.4163], ["B", "1a", 0.4028, 0.4138, 0.7477], ["B", "1a", 0.4158, 0.9181, 0.2393], ["B", "1a", 0.4949, 0.6029, 0.9089], ["B", "1a", 0.493, 0.4109, 0.5218], ["B", "1a", 0.5301, 0.9153, 0.0144], ["B", "1a", 0.5754, 0.7247, 0.4329], ["B", "1a", 0.8715, 0.5236, 0.9949], ["B", "1a", 0.9055, 0.3313, 0.4746], ["O", "1a", 0.0163, 0.7919, 0.2487], ["O", "1a", 0.0963, 0.3571, 0.0148], ["O", "1a", 0.1381, 0.1691, 0.4789], ["O", "1a", 0.3097, 0.3139, 0.8276], ["O", "1a", 0.3185, 0.5623, 0.9772], ["O", "1a", 0.3363, 0.1367, 0.2852], ["O", "1a", 0.3727, 0.372, 0.4266], ["O", "1a", 0.3987, 0.3584, 0.6333], ["O", "1a", 0.4004, 0.881, 0.1228], ["O", "1a", 0.4413, 0.8475, 0.9156], ["O", "1a", 0.441, 0.6571, 0.5192], ["O", "1a", 0.497, 0.5499, 0.7811], ["O", "1a", 0.5033, 0.7252, 0.3109], ["O", "1a", 0.5109, 0.1457, 0.0079], ["O", "1a", 0.5511, 0.9525, 0.4603], ["O", "1a", 0.7306, 0.4449, 0.9512], ["O", "1a", 0.7499, 0.2541, 0.5118], ["O", "1a", 0.7867, 0.7529, 0.0234], ["O", "1a", 0.8305, 0.5535, 0.4344], ["O", "1a", 0.8507, 0.2111, 0.2076], ["O", "1a", 0.8512, 0.7934, 0.6846], ["O", "1a", 0.9887, 0.0471, 0.7706]], "relaxed_in": "r²SCAN", "starting_structure": "a measured one from the Crystallography Open Database"}, "values": {"stable_charges": null, "transition_levels": null, "formation_energy_with_fermi_level_at_valence_band_top_eV": null, "formation_energy_with_fermi_level_in_mid_gap_eV": null}, "ground_state": {"method": "r²SCAN", "program": "our DFT code", "energy_above_hull_meV_per_atom": 0, "magnetic_order": "none"}, "notes_on_the_results": {"notes": ["Charges from +1 to −1 were calculated, in a supercell of 126 atoms whose images lie 11.2 Å apart. There, at one mean-value k-point, away from Γ, VASP relaxed 14 defect structures with PBEsol, and then, with r²SCAN, the best at each charge that the defect held. A relaxation stops, often at its first step in the second functional, once it is predicted to gain under 4 meV more in the first or 8 meV in the second, and that gain is counted. One that runs out of steps may have up to 50 meV left. The size correction (after Kumagai and Oba) uses a static permittivity of 6.6 to 8.7 by axis. Of three sites it is on the one that is lowest at a charge of +1, by 0.00 and 0.03 eV in PBEsol. Its other charges were started only there, and on another site its levels may differ. Of the four sites that Sr has, only three were calculated.", "The band edges are HSE06's, by our DFT code, 7.0 eV apart. Aligned by the mean electrostatic potential, HSE06's valence-band top lies 0.86 eV below r²SCAN's, and its conduction-band bottom 0.36 eV above r²SCAN's, whose gap is 5.73 eV with the supercell's settings. Unless it is said below, a deep level stays put while those edges move, so its depth changes by that edge's shift.", "The defect's levels aren't settled, since at a charge of −1 a run didn't finish or didn't settle.", "The study goes on without counting those runs of the defect, so none of the numbers below is settled. As the Fermi level rises through the gap, the defect's charge goes from +1 to −1. (+1/−1) lies 4.61 eV above the valence-band top and 2.34 eV below the conduction-band bottom. It takes more than one electron at once (negative U), and there the charge 0 lies 0.80 eV higher with its electron self-trapped (and its self-interaction taken out). A missing state could only deepen the donor level.", "At a charge of +1, it has 9 O at 2.34 to 2.80 Å, 1 H at 2.89 Å and 1 B at 3.03 Å, where Sr had 9 O at 2.52 to 2.96 Å, 1 H at 3.00 Å and 1 B at 3.06 Å. At a charge of −1, it has 9 O at 2.21 to 2.70 Å, 1 H at 2.91 Å and 1 B at 3.04 Å, where Sr had 9 O at 2.52 to 2.96 Å, 1 H at 3.00 Å and 1 B at 3.06 Å, and one H atom has moved 2.1 Å off its site.", "Formation energy, not settled: 0.57 eV with the Fermi level in mid-gap (−2.91 eV at the valence-band top and −0.63 eV at the conduction-band bottom), under the conditions of growth that favour the defect most, with chemical potentials, counted from the elements at 0 K, of −7.30 eV for Pm and −5.65 eV for Sr, in equilibrium with H₂ gas at 1000 K and 1 bar, solid SrB₃O₄(OH)₃ (structure by analogy), solid PmBO₃ (structure by analogy) and solid Sr₂B₈O₁₃(OH)₂ (structure by analogy). Where the energy is below zero, the defect would form until it had moved the Fermi level.", "At a charge of −1 at least one starting structure didn't settle, or rearranged the whole cell, and is left out. The 4f electrons of Pm are held in the core, so any band edge, level or trapping that they would bring is left out.", "These further numbers aren't settled. The distortion that traps the electron costs 2.86 eV, so that its light would peak at 2.55 eV.", "Another form of this crystal is 4 meV per atom lower, so this one may be unstable to a distortion that this supercell can't hold."]}, "run_times": {"this_property": ["Our DFT code, r²SCAN single point (42 atoms, 24 k-points): 6 s on 16 vCPUs (AMD EPYC).", "Our DFT code, HSE06 single point with band energies (42 atoms, 18 k-points, bands at 2 k-points): 2.1 min on 16 vCPUs (AMD EPYC).", "Our DFT code, r²SCAN single point with band energies (42 atoms, 60 k-points, bands at 4 k-points): 10 s on 16 vCPUs (AMD EPYC).", "Our DFT code, r²SCAN DFPT Γ-point phonons, permittivity and Born charges with their ground state (42 atoms, 24 k-points, further k-points of its own for the field's response): 2.0 min on 16 vCPUs (AMD EPYC).", "pydefect, finite-size charge corrections, 24 runs: 2 to 5 s each on 4 vCPUs, summing to 61 s.", "Its runs, timed or not, include those on the perfect crystal, and any on an element, but not those behind its hull of competing phases."]}}